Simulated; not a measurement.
{"formula": "CaCrO(PO4)", "space_group": "C2/c", "property": "Bader charges", "method": {"name": "r²SCAN+U (U = 1 eV on Cr), with Bader's analysis of the density", "program": "our DFT code", "known_error": "In our tests on over 100 crystals, our DFT code's and VASP's mean charges of an element differed by 0.01 e in the median, and by about 0.3 e at most, in perchlorates, where our DFT code's match a calculation with all the electrons."}, "notes": ["Sites are numbered by element in the order of the structure's list, and are given only where an element's atoms differ by 0.05 e or more.", "A Bader charge is not an oxidation state: in a salt it's usually smaller, and in an alloy it also counts how the atoms share the space.", "Our own script averages the atoms' charges, and gives any maximum of the density on a bond between two like atoms of a non-metal or metalloid to those atoms.", "The remaining notes are on the crystal's structure and ground state.", "In our tests on oxides, the gap in r²SCAN with a U missed measured ones by 0.5 eV on average, and was about as often too wide as too narrow.", "r²SCAN+U can choose the wrong magnetic order, or give one to a crystal that really has none."], "values": {"mean_charges_e": {"Ca": 1.64, "Cr": 1.93, "P": 3.87, "O": -1.49}, "charges_of_unlike_sites_e": {"O1": -1.26, "O2": -1.54, "O3": -1.54}, "mean_basin_volumes_Å3": {"Ca": 11.8, "Cr": 7.8, "P": 2.8, "O": 13.5}}, "structure": {"cell": {"a": 6.556, "b": 8.622, "c": 6.942, "beta": 113.75}, "sites": [["Ca", "4e", 0, 0.3284, 0.25], ["Cr", "4a", 0, 0, 0], ["P", "4e", 0, 0.6813, 0.25], ["O", "4e", 0, 0.0785, 0.25], ["O", "8f", 0.1035, 0.2164, 0.6292], ["O", "8f", 0.1741, 0.4265, 0.9106]], "relaxed_in": "r²SCAN+U (U = 1 eV on Cr)", "starting_structure": "a calculated one from the Alexandria database"}, "ground_state": {"method": "r²SCAN+U", "program": "our DFT code", "energy_above_hull_meV_per_atom": 65, "magnetic_order": "antiferromagnetic"}, "run_times": {"this_property": ["Our DFT code, r²SCAN+U single point with Bader charges (32 atoms, 120 k-points, spin-polarised): 50 s on 16 vCPUs (AMD EPYC)."]}}